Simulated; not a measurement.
{"formula": "LiHBrCl", "space_group": "Cm", "property": "refractive index and optical absorption", "method": {"name": "r²SCAN+rVV10 by independent particles, moved to HSE06's gap, without excitons, local fields, phonons or spin–orbit coupling", "program": "dft", "known_error": "In our tests on 54 crystals with direct gaps over 1.2 eV, it missed the refractive index measured below the gap by 3% on average, while Abbe numbers were about a quarter too high, and absorption near the edge was often only half the measured."}, "notes": ["Local fields would lower the index and the absorption most for light polarised perpendicular to its layers. In our tests on four layered semiconductors, that index less the one within the layers was 0.2 to 0.6 too high, so a large birefringence may be half the real one, and a small one many times too small or of the wrong sign.", "The onsets rest on HSE06's gap, which is too narrow in such halides, and leave out excitons, which lower a real edge and so take back part of that error. In our tests on five, that gap lay from 1.5 eV under the measured edge of absorption to 0.3 above it.", "The remaining notes are on the crystal's structure and ground state.", "The gap of a halide in r²SCAN+rVV10 is typically 25 to 35% too narrow, by our tests."], "caution": "Some of these results are doubtful; see the notes after them.", "structure": {"cell": {"a": 7.014, "b": 4.092, "c": 7.027, "beta": 120.37}, "sites": [["Li", "2a", 0, 0, 0], ["H", "2a", 0.2547, 0, 0.5388], ["Br", "2a", 0.2697, 0, 0.864], ["Cl", "2a", 0.3039, 0, 0.3802]], "relaxed_in": "r²SCAN+rVV10", "starting_structure": "a calculated one from the Alexandria database"}, "values": {"refractive_index_at_long_wavelengths": 1.65, "electronic_permittivity": 2.71, "refractive_index_at_589_nm": 1.67, "refractive_index_at_589_nm_by_polarisation": {"along b": 1.6, "nearly perpendicular to the bc plane": 1.61, "at 4° from c": 1.79}, "birefringence_at_long_wavelengths": 0.177, "birefringence_at_589_nm": 0.191, "abbe_number": 41, "onset_of_direct_absorption_at_1_per_μm_eV": 6.35, "onset_above_band_gap_eV": 0.1, "onset_of_direct_absorption_at_10_per_μm_eV": 6.84, "direct_absorption_at_589_nm_per_μm": 0, "efficiency_of_an_ideal_solar_cell_0.5_μm_thick_by_direct_absorption_percent": 0.0}, "ground_state": {"method": "r²SCAN+rVV10", "program": "dft", "energy_above_hull_meV_per_atom": 40, "magnetic_order": "none"}, "notes_on_the_results": {"notes": ["Every transition is moved up by 0.68 eV, which makes the least direct gap 6.26 eV, as in HSE06. That is also its band gap.", "The transition across r²SCAN+rVV10's least direct gap, at Γ, is allowed: its Kane energy 2|p|²/m is 2.01 eV, as a mean over polarisations.", "Some polarisation reaches 1 per μm at 6.28 eV, and at 6.46 eV all of them do, a spread of 0.18 eV. The first polarisation lies at 28° from a and the last at 48° from a, 76° apart.", "Up to 13 eV, the mean ε₂, smoothed by 0.1 eV, has 5 peaks, of which the lowest in energy and the most prominent are 3.8 at 7.4 eV, 4.1 at 9.9 eV, 3.7 at 11.0 eV and 3.1 at 12.6 eV.", "Spin–orbit coupling, which is left out, narrows the least direct gap by 0.14 eV, and may move the onsets by as much."]}, "run_times": {"this_property": ["HSE06 single point with band energies (4 atoms, 64 k-points, bands at 2 k-points): 7 s on 16 vCPUs (Intel Xeon).", "r²SCAN+rVV10 single point with independent-particle optics (4 atoms, 196 k-points, 28 bands, k·p interpolation between the k-points): 25 s on 4 vCPUs (Intel Xeon).", "r²SCAN+rVV10 single point with independent-particle optics (4 atoms, 196 k-points, 1 k-point for the optics, 12 empty bands): 20 s on 4 vCPUs (Intel Xeon).", "Together these used 4.9 vCPU-minutes."]}}